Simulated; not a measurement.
{"formula": "K2Cu2NpSe4", "space_group": "C2/m", "property": "Bader charges", "method": {"name": "r²SCAN+rVV10, with Bader's analysis of the density", "program": "our DFT code", "known_error": "In our tests on over 100 crystals, our DFT code's and VASP's mean charges of an element differed by 0.01 e in the median, and by about 0.3 e at most, in perchlorates, where our DFT code's match a calculation with all the electrons."}, "notes": ["Sites are numbered by element in the order of the structure's list, and are given only where an element's atoms differ by 0.05 e or more.", "A Bader charge is not an oxidation state: in a salt it's usually smaller, and in an alloy it also counts how the atoms share the space.", "Our own script averages the atoms' charges, and gives any maximum of the density on a bond between two like atoms of a non-metal or metalloid to those atoms.", "The values leave out spin–orbit coupling.", "The remaining notes are on the crystal's structure and ground state.", "A partly filled 5f shell has several states in r²SCAN, and a calculation can end in one that is up to 0.1 eV per atom above the lowest, with another gap and another ranking of the magnetic orders.", "The ground state's moments on neptunium are the spins alone, without the orbital moments that spin–orbit coupling brings. The real moments on neptunium, and their order, may be quite different, or they may vanish.", "r²SCAN puts the filled 5f levels of neptunium too high and the empty ones too low, so the real gap may be much wider than r²SCAN's.", "r²SCAN+rVV10 can choose the wrong magnetic order, or give one to a crystal that really has none."], "caution": "The crystal's structure or ground state is in some doubt; see the notes after the results.", "values": {"mean_charges_e": {"K": 0.8, "Cu": 0.36, "Np": 1.84, "Se": -1.04}, "charges_of_unlike_sites_e": {"Se1": -0.98, "Se2": -1.1}, "mean_basin_volumes_Å3": {"K": 21.1, "Cu": 14.1, "Np": 19.9, "Se": 32.4}}, "structure": {"cell": {"a": 14.753, "b": 4.066, "c": 7.793, "beta": 109.86}, "sites": [["K", "4i", 0.1354, 0, 0.5627], ["Cu", "4i", 0.3174, 0, 0.0113], ["Np", "2a", 0, 0, 0], ["Se", "4i", 0.2011, 0, 0.1812], ["Se", "4i", 0.4788, 0, 0.2396]], "relaxed_in": "r²SCAN+rVV10", "starting_structure": "a calculated one from the Alexandria database"}, "ground_state": {"method": "r²SCAN+rVV10", "program": "our DFT code", "energy_above_hull_meV_per_atom": 0, "magnetic_order": "antiferromagnetic", "kind_of_order_is_decided_in_this_method": false}, "notes_on_the_results": {"notes": ["The remaining notes are on the crystal's structure and ground state.", "The magnetic order is undecided, since the lowest states are too close to rank with confidence.", "The gap depends on the order: in r²SCAN+rVV10 and on the same k-points, another state, with a net moment of 3.0 μB per formula unit, has a gap that is 0.10 eV narrower."]}, "run_times": {"this_property": ["Our DFT code, r²SCAN+rVV10 single point with Bader charges (18 atoms, 100 k-points, spin-polarised): 85 s on 16 vCPUs (AMD EPYC)."]}}